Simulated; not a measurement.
{"formula": "Y2Co2Ru", "space_group": "C2/c", "property": "electric field gradients and quadrupole couplings", "method": {"name": "r²SCAN", "program": "dft", "known_error": "In our tests on 74 crystals, none a known magnet or with a U, 83 quadrupole couplings lay typically 10% from the measured ones, but small ones can be far off, and in four salts with nearly degenerate d orbitals Fe's Mössbauer splittings were mostly 1.6 to 3 times too large."}, "notes": ["The gradients are for atoms at rest. Vzz is the tensor's principal value of largest size. A coupling is the size of eQVzz/h, for the isotope's tabulated quadrupole moment Q (Stone, IAEA, INDC(NDS)-0833, 2021).", "The gradients are those of the magnetic state, whose order, uneven filling of the orbitals or slight distortion can give a site a gradient or an asymmetry that the structure's symmetry forbids. Where it makes a site's atoms differ, the largest is given. An NQR line leaves out the hyperfine field of that order, which would split it.", "The remaining notes are on the crystal's structure and ground state.", "r²SCAN puts the magnetic metals Cr, Fe and Co too low in energy beside many of their compounds, so one that has been made can seem unstable, most of all where that element is among its competing phases.", "r²SCAN can give a metal moments that are too large, or that the real one lacks, and can choose the wrong order."], "caution": "Some of these results are doubtful; see the notes after them.", "structure": {"cell": {"a": 8.904, "b": 5.547, "c": 7.654, "beta": 102.45}, "sites": [["Y", "8f", 0.152, 0.1227, 0.1528], ["Co", "8f", 0.1335, 0.3662, 0.5013], ["Ru", "4e", 0, 0.6198, 0.25]], "relaxed_in": "r²SCAN", "starting_structure": "a calculated one from the Alexandria database"}, "values": {"sites": {"Y": {"Vzz_1e21_V_per_m2": 6.46, "asymmetry": 0.69}, "Co": {"Vzz_1e21_V_per_m2": 2.42, "asymmetry": 0.83, "Vzz_axis": "at 80° to its shortest bond (to Co)", "isotope": "59Co", "quadrupole_coupling_size_MHz": 24.5, "highest_NQR_line_MHz": 4.87}, "Ru": {"Vzz_1e21_V_per_m2": -3.31, "asymmetry": 0.57, "isotope": "101Ru", "quadrupole_coupling_size_MHz": 36.8, "highest_NQR_line_MHz": 10.5}}}, "ground_state": {"method": "r²SCAN", "program": "dft", "energy_above_hull_meV_per_atom": 64, "magnetic_order": "ferromagnetic"}, "notes_on_the_results": {"notes": ["By Löwdin's projections, Co's d orbitals hold 7.79 electrons, and dxy + dx²−y² − (dxz + dyz)/2 − dz² is −0.13, with z along the axis of Vzz. These counts move charge from anions to cations, so they compare only between sites with like neighbours, and to about 0.03 electron. A positive imbalance makes Vzz more positive, but uneven p orbitals, which aren't counted, often outweigh it.", "At Y and Ru, a coarser mesh of k-points may change the gradient by up to a quarter, or by 0.04 × 10²¹ V/m² where it is small.", "Where the asymmetry is near 1, Vzz's sign and axis say little.", "The remaining notes are on the crystal's structure and ground state.", "The ground state leaves out spin–orbit coupling, which is strong on Ru, and can change or remove the moments, and with them the order and any gap."]}, "run_times": {"this_property": ["r²SCAN single point with electric field gradients, 2 runs (10 atoms, spin-polarised): 91 s (1,008 k-points) and 3.2 min (2,304 k-points) on 16 vCPUs (AMD EPYC).", "r²SCAN single point (10 atoms, 540 k-points, spin-polarised): 75 s on 16 vCPUs (AMD EPYC).", "Together these used 95 vCPU-minutes."]}}